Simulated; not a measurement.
{"formula": "Ca2IrZn7", "space_group": "P-4m2", "property": "orbital make-up of the electronic states", "method": {"name": "r²SCAN, with Löwdin's projections of the states", "program": "our DFT code", "known_error": "In our tests on 61 crystals, our DFT code and VASP agreed within 0.05 eV on a centre and 1 point on a share nine times in ten, but another choice of orbitals often changes a share by 10 to 60% of itself, and typically moves a centre by 0.1 eV, or by 0.3 for an early metal's d and 0.7 for a metal's p."}, "notes": ["Our DFT code projects the states on free atoms' orbitals, made orthogonal by Löwdin's method, and our own script averages over energy, so counts and shares are approximate.", "A shell's centre is the mean energy of the middle 80% of its filled states, over all its element's atoms, and its marks are the means around their 10% and 90% points. Its count includes its share of the bonds, so a formally empty shell has one too.", "In our tests against measurement (in arXiv:1505.05245 and arXiv:2007.11150), r²SCAN put the d states of Zn and Cd 1.6 to 3.2 eV too high.", "Energies are from the Fermi level, and states are counted down to −12 eV, or −17 for Zn 3d. A shell may have gaps between its marks, so its centre is a mean and needn't be a level. Weight in a distant band can pull a mark far out, and the centre too.", "Densities of states are of both spins, and are converged to about 5%, except beside narrow peaks and in dips. Those at the Fermi level are averaged over about 0.1 eV, so beside a steep edge they take in its tail.", "The empty d shell of Ca is projected on for the shares, and not for the counts.", "The d shell of Ca is wide enough to take in part of the neighbours' states, so its weight at the Fermi level can be too high.", "These states are calculated without spin–orbit coupling, which would split Ir 5d."], "caution": "Some of these results are doubtful; see the notes after them.", "structure": {"cell": {"a": 4.019, "c": 11.141}, "sites": [["Ca", "2g", 0, 0.5, 0.247], ["Ir", "1a", 0, 0, 0], ["Zn", "1b", 0.5, 0.5, 0], ["Zn", "1c", 0.5, 0.5, 0.5], ["Zn", "1d", 0, 0, 0.5], ["Zn", "2g", 0, 0.5, 0.64], ["Zn", "2g", 0, 0.5, 0.8639]], "relaxed_in": "r²SCAN", "starting_structure": "a calculated one from the Alexandria database"}, "values": {"filled_shells": {"Ir 5d": {"electrons_per_atom": 8.6, "centre_eV": -2.29, "lower_mark_eV": -4.6, "upper_mark_eV": -1.0}, "Zn 3d": {"electrons_per_atom": 10.0, "centre_eV": -7.47, "lower_mark_eV": -8.0, "upper_mark_eV": -6.9}}, "states_at_the_fermi_level_per_eV_per_atom": 0.36, "mean_states_per_eV_per_atom_in_ranges_from_the_fermi_level": {"−1.5 to 0 eV": 0.45, "−0.3 to 0 eV": 0.38, "0 to 0.3 eV": 0.42, "0 to 1.5 eV": 0.42}, "shares_at_the_fermi_level_percent": {"Ca 3d": 24, "Ir 5d": 14, "Zn 3d": 2, "the rest": 61}, "states_at_the_fermi_level_per_eV_per_atom_of_its_element": {"Ca 3d": 0.43, "Ir 5d": 0.49, "Zn 3d": 0.008}}, "ground_state": {"method": "r²SCAN", "program": "our DFT code", "energy_above_hull_meV_per_atom": 65, "magnetic_order": "none"}, "notes_on_the_results": {"notes": ["Within 1.5 eV of the Fermi level the density of states, per eV and atom and averaged over about 0.1 eV, is highest (0.54) at −1.25 eV. Within 1.5 eV of the Fermi level it is lowest (0.33) at the lower end of that range.", "The rest of the states lies in shells that aren't named, such as most elements' outer s, or in no orbital, as between the atoms. At the Fermi level it is so large that the named shells are a poor description. Most metals' empty p shells aren't projected on, so their neighbours' counts and shares take in part of that weight."]}, "run_times": {"this_property": ["Our DFT code, r²SCAN single point with density of states, 2 runs (10 atoms, 324 k-points, 1,536-point k-mesh for the density of states): 27 to 30 s each on 16 vCPUs (AMD EPYC).", "Of these, the runs added for the analysis of the shells (methods run: r²SCAN) used 8.0 vCPU-minutes.", "Of these, the runs added for the analysis of the Fermi level (methods run: r²SCAN) used 7.2 vCPU-minutes.", "A calculation may also rest on runs that weren't added for it."]}}